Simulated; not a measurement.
{"reaction": "[Ru(H₂O)₆]³⁺ + C₇H₄O₃²⁻ ⇌ [Ru(C₇H₄O₃)(H₂O)₄]⁺ + 2 H₂O", "what": "Binding of C₇H₄O₃²⁻, to give Ru(III) with 1 × salicylate, at a net charge of +1", "ligand": {"name": "salicylate", "as_a_neutral_molecule": "C₇H₆O₃", "SMILES_without_its_movable_protons,_and_with_its_donors_numbered": "[O-:1]c1ccccc1C([O-:2])=[O:3]"}, "about": "An equilibrium in water at 25 °C and infinite dilution, of the sort that decides what wet etches, cleans and polishes dissolve and keep in solution. A complex here has one central atom, and is given in its lowest form found, with whatever number of bound waters that has. Ions and ligands are crossed to fill series, so many of these species would really precipitate, polymerise or react further, or form too slowly to be seen, and none of that is considered.", "series": ["Binding of C₇H₄O₃²⁻, to give M(III) with 1 × salicylate, at a net charge of +1", "Binding of L, with a charge of −2, to give Ru(III) with 1 × L, at a net charge of +1", "Binding of C₇H₄O₃²⁻, to give Ru(III) with n × salicylate, at a net charge of +3 − 2n"], "method": {"solvent": "There are two models of the water, both inside a continuum. The fuller one gives each solute 12 explicit outer waters, beyond any that are bound to its centre. The other has no outer waters. The continuum has no hydrogen bonds, and hydrates small or highly charged ions too weakly, so without outer waters a reaction that neutralises charge is often too favourable by many powers of ten.", "structures": "The learned potential OrbMol-v2, with a cheap continuum and corrections from DFT, searched the number of bound waters, the donors, the protons' places, the shape and the conformation. The lowest forms were then relaxed in B3LYP-D4 by PySCF, in C-PCM water with SMD's radii, with def2-SVP on H to F, def2-TZVP on heavier atoms (less the main groups' f functions), and diffuse functions on N, chalcogens and halogens. They were ranked by their free energy in ωB97M-V, the main method, less 8 kJ/mol for each bound water, which is our estimate of its gain from outer waters. The lowest was given outer waters, as were any close second and any likely form with one or two more bound waters, which may last only among outer ones. The lowest of those was then taken, by that method and the potential's vibrations, or by DFT's own where those were in doubt. It's used in every method. The model with no outer waters uses the form from which that cluster was begun, which needn't be its own lowest. Except under its clusters, a species is described below as it is with no outer waters.", "outer_waters": "The learned potential searched about 250 arrangements of the outer waters on that form, and B3LYP-D4 relaxed the whole of the likeliest cluster in which the solute keeps its protons and ligands. Its vibrations are from one-sided differences of DFT's forces, less the potential's estimate of their anharmonic error. A solute X has the chemical potential of X(H₂O)₁₂, less that of (H₂O)₁₂ at a twelfth of the liquid's concentration. One minimum so stands for the liquid's many arrangements. Bound waters may come off as it relaxes, which leaves more than 12 outer ones, and those further ones are subtracted at water's own chemical potential. The solute's conformation isn't searched again among the waters, so it may keep an inner hydrogen bond that they would really open. A free ligand, or an ion with only water's ligands, usually has the mean of two or three independent searches. Any CCSD(T) value with outer waters is ωB97M-V's, plus what CCSD(T) changes in the reaction without them, in which each proton is for this counted as H₃O⁺ less H₂O. There is none if a species has another form among the waters.", "free_energies": "All methods share the terms for nuclear motion: a rigid rotor with B3LYP-D4's unscaled harmonic vibrations, from differences of its forces, with Grimme's free-rotor entropy for modes under about 100 cm⁻¹. Small imaginary wavenumbers, which waters' nearly free turns often give, count as real. The terms include the spin's multiplicity and the symmetry number, which for a complex and its clusters is that of its donors on the nearest ideal polyhedron, halved if it's chiral and its ligand isn't. A linear complex has the whole molecule's, if that is larger. Other forms, conformers and orbital degeneracy aren't counted. Solutes are at 1 mol/L, and water is the pure liquid.", "energies": "Final energies are single points by PySCF, in the def2-TZVPD basis with density fitting, in SMD's continuum of water at 25 °C, with SMD18's radii for Br and I and at least 2 Å for each metal. Elements past Kr have def2's scalar-relativistic core potentials, and there is no other relativity, no spin–orbit coupling and no counterpoise correction. The second continuum is C-PCM, with 1.2 times the van der Waals radii (1.32 Å for H, and at least 2.4 Å for metals) and no surface tensions. The values in a vacuum are on the same structures. There most ions with two or more negative charges don't bind their last electrons, which only the basis holds in. Open shells are unrestricted. Several fillings of the centre's open shell were tried where its levels lie close.", "water": "With outer waters, a water molecule's chemical potential is the step from (H₂O)₁₂ to (H₂O)₁₃, by the means of about 16 searches of each. Without them, it's that of one molecule in the continuum, at 55.34 mol/L.", "properties": "Charges, spins and Wiberg's bond orders are of ωB97M-V's orbitals in SMD, in intrinsic atomic orbitals that are built on the free atoms' Hartree–Fock orbitals. The frontier levels are that calculation's too, where the lowest empty one is often a diffuse state, and the dipole is about the centre of mass.", "tests": "Of 464 species that were searched again with twice the starts, 13 came out over 14 kJ/mol lower with outer waters, which is 2.5 powers of ten in a constant, and 13 as much higher. The largest fall was 25 kJ/mol. Of 925 searches of outer waters on ions that had several, 1 ended over 25 kJ/mol above their middle one, or the lower of two. Such a stray is left out, but wouldn't be noticed in a complex with a ligand, which nearly always has only one. In 189 reactions with no outer waters, ωB97M-V/def2-QZVPPD was 2.9 kJ/mol from the main method on average (4.2% of their free energies' mean size). In 189 reactions with no outer waters, ωB97M-V by Psi4 was 0.9 kJ/mol from the main method on average (1.3% of their free energies' mean size).", "runs": "The runs below include those on rival forms, whose warnings needn't apply to the forms that are used."}, "results": [{"model": "with 12 outer waters", "equation": "[Ru(H₂O)₆]³⁺ + C₇H₄O₃²⁻ ⇌ [Ru(C₇H₄O₃)(H₂O)₄]⁺ + 2 H₂O", "known_error": "Against 553 binding constants that were measured, or follow from measured constants, ωB97M-V's values with 12 outer waters were 2.5 powers of ten off on average (50% of their mean size), with a mean error of +1.8. The other methods' average misses were: PBE0-D3(BJ) 3.3, r²SCAN-D4 2.9, CCSD(T) 2.5 (on 131). Between like-charged cases that differ only in the ion or the ligand, the 2741 changes were off by 67% of their measured mean size, and 92% of the 1754 of a power of ten or more had the right sign. Within one oxidation state, the 2708 changes were off by 67% of their measured mean size, and 92% of the 1736 of a power of ten or more had the right sign. The check of ωB97M-V, whose marks were 2 powers of ten, 50% and 85%, was missed. For the 172 with a ligand that we class, like this one, as binding by two donors, the mean error was +2.3, with a standard deviation of 1.8. For the 22 with this case's charges, the mean error was +1.6, with a standard deviation of 1.7. For the 8 with this ligand, the mean error was +1.3, with a standard deviation of 1.3. Too few have this ion to give an error for those.", "scatter": "Independent searches of one solute's outer waters scatter by about 6 kJ/mol, which here is a standard deviation of about 1.3 in the value.", "log₁₀ K of binding": {"ωB97M-V": 18.4, "PBE0-D3(BJ)": 18.8, "r²SCAN-D4": 18.6}, "agreement": "The 3 methods agree in sign, and span 0.4, or 2% of ωB97M-V's value. They share the structures and the model of the water, whose errors aren't in that spread."}, {"model": "with no outer waters", "equation": "[Ru(H₂O)₆]³⁺ + C₇H₄O₃²⁻ ⇌ [Ru(C₇H₄O₃)(H₂O)₄]⁺ + 2 H₂O", "known_error": "Against 553 binding constants that were measured, or follow from measured constants, ωB97M-V's values with no outer waters were 9.3 powers of ten off on average (185% of their mean size), with a mean error of +9.3. The other methods' average misses were: PBE0-D3(BJ) 10.0, r²SCAN-D4 10.1, LC-ωPBE-D3(BJ) 10.4, CCSD(T) 9.1 (on 188). Between like-charged cases that differ only in the ion or the ligand, the 2741 changes were off by 121% of their measured mean size, and 93% of the 1754 of a power of ten or more had the right sign. Within one oxidation state, the 2708 changes were off by 120% of their measured mean size, and 93% of the 1736 of a power of ten or more had the right sign. The check of ωB97M-V, whose marks were 2 powers of ten, 50% and 85%, was missed. For the 172 with a ligand that we class, like this one, as binding by two donors, the mean error was +9.8, with a standard deviation of 4.6. For the 22 with this case's charges, the mean error was +14.4, with a standard deviation of 6.3. For the 8 with this ligand, the mean error was +15.1, with a standard deviation of 3.9. Too few have this ion to give an error for those.", "log₁₀ K of binding": {"ωB97M-V": 39.0, "PBE0-D3(BJ)": 40.3, "r²SCAN-D4": 41.5, "LC-ωPBE-D3(BJ)": 38.9}, "agreement": "The 4 methods agree in sign, and span 2.6, or 7% of ωB97M-V's value. They share the structures and the model of the water, whose errors aren't in that spread.", "in_another_continuum": {"ωB97M-V in C-PCM": 55.2}}], "free_energy's_parts_kJ_per_mol": {"ωB97M-V energy in a vacuum": -2591.6, "ωB97M-V SMD solvation": 2389.9, "B3LYP-D4 nuclear motion, with spin and symmetry": -20.9, "total with no outer waters": -222.7, "ωB97M-V change to the model with outer waters": 117.9, "total with 12 outer waters": -104.8}, "species": [{"species": "[Ru(H₂O)₆]³⁺", "spin": "doublet", "spins_tried": ["doublet"], "ωB97M-V_⟨S²⟩": 0.752, "coordination_number": 6, "shape": "octahedral", "bonds_to_the_centre": [{"donor": "H₂O", "B3LYP-D4_lengths_Å": [2.025, 2.026, 2.033, 2.034, 2.084, 2.084], "ωB97M-V_bond_orders": [0.41, 0.41, 0.41, 0.41, 0.35, 0.35]}], "ωB97M-V_charges_e": {"Ru": 1.47, "H₂O, on average": 0.26}, "ωB97M-V_spin_on_the_centre": 0.92, "most_positive_proton": {"on": "O", "ωB97M-V_charge_e": 0.459, "B3LYP-D4_bond_length_Å": 0.975}, "ωB97M-V_levels_eV": {"highest filled": -10.667, "lowest empty": -1.834}, "ωB97M-V_dipole_D": 0.03, "ωB97M-V_SMD_solvation_energy_kJ_per_mol": -1990.6, "B3LYP-D4_zero_point_energy_kJ_per_mol": 409.2, "symmetry_number": 24, "searched": {"relaxations by the learned potential": 396, "constitutions ranked by DFT": 6, "forms that DFT began to relax": 10}, "its_clusters_with_outer_waters": [{"hydrogen_bonds_given_to_the_outer_waters": 12, "hydrogen_bonds_taken_from_them": 2, "ωB97M-V_charge_on_them_e": 0.99, "B3LYP-D4_bonds_to_the_centre_Å": {"H₂O": [2.018, 2.02, 2.039, 2.05, 2.105, 2.11]}, "ωB97M-V_chemical_potential_less_that_with_no_outer_waters_kJ_per_mol": -108.7}, {"hydrogen_bonds_given_to_the_outer_waters": 12, "hydrogen_bonds_taken_from_them": 2, "ωB97M-V_charge_on_them_e": 0.98, "B3LYP-D4_bonds_to_the_centre_Å": {"H₂O": [2.026, 2.027, 2.041, 2.057, 2.096, 2.103]}, "ωB97M-V_chemical_potential_less_that_with_no_outer_waters_kJ_per_mol": -104.3}, {"hydrogen_bonds_given_to_the_outer_waters": 12, "hydrogen_bonds_taken_from_them": 2, "ωB97M-V_charge_on_them_e": 1.02, "B3LYP-D4_bonds_to_the_centre_Å": {"H₂O": [2.021, 2.027, 2.031, 2.058, 2.094, 2.121]}, "ωB97M-V_chemical_potential_less_that_with_no_outer_waters_kJ_per_mol": -104.6}]}, {"species": "C₇H₄O₃²⁻", "spin": "singlet", "ωB97M-V_most_negative_donor's_charge_e": -0.87, "ωB97M-V_levels_eV": {"highest filled": -7.191, "lowest empty": 1.165}, "ωB97M-V_dipole_D": 13.85, "ωB97M-V_SMD_solvation_energy_kJ_per_mol": -875.1, "B3LYP-D4_zero_point_energy_kJ_per_mol": 245.5, "symmetry_number": 1, "searched": {"relaxations by the learned potential": 176, "constitutions ranked by DFT": 1, "forms that DFT began to relax": 2}, "its_clusters_with_outer_waters": [{"hydrogen_bonds_given_to_the_outer_waters": 0, "hydrogen_bonds_taken_from_them": 7, "ωB97M-V_charge_on_them_e": -0.63, "ωB97M-V_chemical_potential_less_that_with_no_outer_waters_kJ_per_mol": -45.5}, {"hydrogen_bonds_given_to_the_outer_waters": 0, "hydrogen_bonds_taken_from_them": 7, "ωB97M-V_charge_on_them_e": -0.59, "ωB97M-V_chemical_potential_less_that_with_no_outer_waters_kJ_per_mol": -43.6}, {"hydrogen_bonds_given_to_the_outer_waters": 0, "hydrogen_bonds_taken_from_them": 8, "ωB97M-V_charge_on_them_e": -0.63, "ωB97M-V_chemical_potential_less_that_with_no_outer_waters_kJ_per_mol": -55.2}]}, {"species": "[Ru(C₇H₄O₃)(H₂O)₄]⁺", "spin": "doublet", "spins_tried": ["doublet"], "ωB97M-V_⟨S²⟩": 0.754, "coordination_number": 6, "shape": "octahedral", "opposite_each_other": ["H₂O and H₂O", "H₂O and carboxyl O of C₇H₄O₃", "H₂O and phenolic O of C₇H₄O₃"], "bonds_to_the_centre": [{"donor": "phenolic O of C₇H₄O₃", "B3LYP-D4_lengths_Å": [1.929], "ωB97M-V_bond_orders": [0.66]}, {"donor": "carboxyl O of C₇H₄O₃", "B3LYP-D4_lengths_Å": [1.989], "ωB97M-V_bond_orders": [0.49]}, {"donor": "H₂O", "B3LYP-D4_lengths_Å": [2.088, 2.099, 2.117, 2.118], "ωB97M-V_bond_orders": [0.34, 0.33, 0.28, 0.29]}], "ωB97M-V_charges_e": {"Ru": 1.35, "C₇H₄O₃": -1.17, "H₂O, on average": 0.2}, "ωB97M-V_spin_on_the_centre": 0.86, "most_positive_proton": {"on": "O", "ωB97M-V_charge_e": 0.446, "B3LYP-D4_bond_length_Å": 0.973}, "ωB97M-V_levels_eV": {"highest filled": -8.463, "lowest empty": -0.913}, "ωB97M-V_dipole_D": 18.91, "ωB97M-V_SMD_solvation_energy_kJ_per_mol": -414.2, "B3LYP-D4_zero_point_energy_kJ_per_mol": 525.8, "symmetry_number": 1, "searched": {"relaxations by the learned potential": 440, "constitutions ranked by DFT": 51, "forms that DFT began to relax": 18}, "other_forms": [{"form": "[Ru(C₇H₅O₃)(OH)(H₂O)₄]⁺", "spin": "doublet", "shape": "octahedral", "donors": {"carboxyl O of C₇H₅O₃": 1, "H₂O": 4, "OH": 1}, "the_ligands'_movable_protons_are_on": {"phenolic O": 1}, "free_energy_above_it_with_no_outer_waters_kJ_per_mol": {"ωB97M-V": 12.7, "PBE0-D3(BJ)": 10.5, "r²SCAN-D4": 8.4, "LC-ωPBE-D3(BJ)": 14.9}}, {"form": "[Ru(C₇H₅O₃)(OH)(H₂O)₃]⁺", "spin": "doublet", "shape": "octahedral", "donors": {"phenolic O of C₇H₅O₃": 1, "carboxyl O of C₇H₅O₃": 1, "H₂O": 3, "OH": 1}, "the_ligands'_movable_protons_are_on": {"carboxyl O": 1}, "free_energy_above_it_with_no_outer_waters_kJ_per_mol": {"ωB97M-V": 12.9, "PBE0-D3(BJ)": 9.1, "r²SCAN-D4": 2.1, "LC-ωPBE-D3(BJ)": 15.2}}], "B3LYP-D4_harmonic_wavenumbers_cm⁻¹": "58i 44 70 96 114 119 147 152 157 163 170 184 204 218 246 264 267 315 341 370 384 412 428 436 458 462 504 531 548 596 611 675 684 687 708 726 736 759 786 815 858 867 891 903 996 1026 1056 1114 1147 1162 1251 1261 1347 1365 1473 1490 1586 1594 1595 1597 1607 1613 1649 3184 3197 3203 3214 3706 3709 3719 3724 3778 3778 3793 3800", "B3LYP-D4_atoms_Å": "Ru 0.000 0.000 0.000; O 1.519 0.031 -1.189; C 2.684 0.575 -0.815; C 3.484 1.139 -1.831; C 4.716 1.709 -1.533; C 5.189 1.721 -0.211; C 4.417 1.146 0.792; C 3.159 0.571 0.526; C 2.441 -0.078 1.668; O 1.197 -0.446 1.525; O 3.026 -0.293 2.741; H 3.102 1.120 -2.854; H 5.313 2.152 -2.335; H 6.154 2.172 0.028; H 4.780 1.135 1.821; O -1.662 -0.119 1.306; O -1.352 0.434 -1.572; O 0.141 2.040 0.421; O -0.285 -2.039 -0.411; H -1.031 1.067 -2.237; H -1.816 0.648 1.884; H 0.658 2.257 1.217; H 0.141 -2.326 -1.239; H -1.669 -0.340 -2.068; H 0.079 -2.619 0.281; H 0.522 2.577 -0.297; H -2.521 -0.342 0.908", "forms_compared_with_outer_waters": {"about": "Each is from its own search, and as DFT left it. Their free energies are by ωB97M-V and the learned potential's vibrations, and are unsure by about 10 kJ/mol. ", "forms": [{"form": "[Ru(C₇H₄O₃)(H₂O)₄]⁺", "spin": "doublet", "shape": "octahedral", "donors": {"phenolic O of C₇H₄O₃": 1, "carboxyl O of C₇H₄O₃": 1, "H₂O": 4}, "free_energy_kJ_per_mol": 0}, {"form": "[Ru(C₇H₅O₃)(OH)(H₂O)₄]⁺", "spin": "doublet", "shape": "octahedral", "donors": {"carboxyl O of C₇H₅O₃": 1, "H₂O": 4, "OH": 1}, "the_ligands'_movable_protons_are_on": {"phenolic O": 1}, "free_energy_kJ_per_mol": 2}]}, "its_clusters_with_outer_waters": [{"hydrogen_bonds_given_to_the_outer_waters": 8, "hydrogen_bonds_taken_from_them": 5, "ωB97M-V_charge_on_them_e": 0.45, "B3LYP-D4_bonds_to_the_centre_Å": {"phenolic O of C₇H₄O₃": [1.989], "carboxyl O of C₇H₄O₃": [2.002], "H₂O": [2.064, 2.071, 2.099, 2.102]}, "ωB97M-V_chemical_potential_less_that_with_no_outer_waters_kJ_per_mol": -54.2}], "the_first_cluster's_B3LYP-D4_atoms_Å": "Ru 0.000 0.000 0.000; O 1.542 0.295 -1.222; C 2.636 0.967 -0.834; C 3.415 1.560 -1.852; C 4.551 2.299 -1.549; C 4.956 2.458 -0.214; C 4.219 1.847 0.791; C 3.060 1.090 0.518; C 2.409 0.409 1.675; O 1.307 -0.269 1.492; O 2.919 0.452 2.805; H 3.092 1.436 -2.887; H 5.126 2.759 -2.357; H 5.845 3.043 0.031; H 4.534 1.940 1.831; O -1.528 -0.415 1.323; O -1.425 0.330 -1.506; O -0.127 2.022 0.431; O -0.008 -2.049 -0.466; H -1.030 0.817 -2.273; H -1.764 0.258 2.024; H 0.185 2.278 1.348; H 0.765 -2.303 -1.038; H -1.828 -0.504 -1.854; H -0.039 -2.670 0.337; H 0.273 2.649 -0.245; H -2.357 -0.849 0.987; O 2.087 -2.228 -2.128; H 1.823 -2.415 -3.042; H 2.028 -1.251 -2.033; O 0.386 2.578 2.974; H 1.076 2.004 3.344; H -0.471 2.161 3.230; O -3.642 -1.770 0.388; H -3.361 -1.950 -0.541; H -4.520 -1.362 0.338; O -2.311 -2.168 -1.936; H -1.457 -2.410 -1.508; H -2.402 -2.719 -2.728; O -3.828 0.838 5.135; H -4.357 1.586 5.455; H -4.482 0.166 4.888; O -0.204 -3.637 1.587; H 0.023 -3.072 2.364; H -1.171 -3.818 1.678; O -2.927 -3.998 1.849; H -3.281 -4.797 1.430; H -3.293 -3.248 1.325; O -2.778 2.918 0.830; H -3.402 2.437 0.266; H -1.892 2.608 0.543; O 0.742 3.656 -1.454; H 0.569 3.074 -2.228; H 1.709 3.736 -1.422; O -2.113 1.463 3.088; H -2.763 1.269 3.806; H -2.555 2.063 2.443; O 0.487 -1.852 3.574; H -0.311 -1.459 3.958; H 0.786 -1.203 2.892; O 0.176 1.598 -3.230; H 0.847 1.030 -2.789; H 0.282 1.467 -4.184"}], "run_times": ["a search by a learned potential (OrbMol-v2, with a cheap continuum), with single points by B3LYP-D4 in C-PCM water in PySCF, 4 runs (3 to 19 atoms): 18 to 202 s each on 8 vCPUs (AMD EPYC).", "relaxation of the likeliest forms by B3LYP-D4 in C-PCM water, in PySCF, 3 runs (14 to 19 atoms): 64 to 863 s each on 8 vCPUs (AMD EPYC).", "a search by a learned potential (OrbMol-v2, with a cheap continuum), with single points and forces by B3LYP-D4 in C-PCM water in PySCF (19 atoms): 160 s on 8 vCPUs (Intel Xeon).", "relaxation of the likeliest forms by B3LYP-D4 in C-PCM water, in PySCF (3 atoms): 17 s on 4 vCPUs (AMD EPYC).", "vibrations by B3LYP-D4 in C-PCM water, in PySCF, 2 runs (3 to 14 atoms): 5 to 431 s each on 4 vCPUs (AMD EPYC, Intel Xeon).", "def2-TZVPD single points in PySCF, in four functionals in SMD water, and in ωB97M-V also in C-PCM and a vacuum, 6 runs (3 to 19 atoms): 11 to 653 s each on 4 vCPUs (AMD EPYC, Intel Xeon).", "vibrations by B3LYP-D4 in C-PCM water, in PySCF (19 atoms): 388 s on 16 vCPUs (AMD EPYC).", "a search of outer waters by a learned potential (OrbMol-v2, with a cheap continuum), 8 runs (50 to 66 atoms): 556 to 2,564 s each on 32 vCPUs (AMD EPYC, Intel Xeon).", "relaxation with outer waters by B3LYP-D4 in C-PCM water, in PySCF, 6 runs (50 to 55 atoms): 696 to 1,447 s each on 16 vCPUs (AMD EPYC, Intel Xeon).", "vibrations with outer waters by B3LYP-D4 in C-PCM water, in PySCF, 20 runs (50 to 63 atoms): 1,263 to 6,004 s each on 32 vCPUs (AMD EPYC, Intel Xeon).", "def2-TZVPD single points in PySCF, in three functionals in SMD water, 6 runs (50 to 55 atoms): 992 to 2,246 s each on 16 vCPUs (AMD EPYC).", "a search by a learned potential (OrbMol-v2, with a cheap continuum), with single points and forces by B3LYP-D4 in C-PCM water in PySCF, 2 runs (30 atoms): 2,021 to 2,032 s each on 16 vCPUs (AMD EPYC).", "relaxation of the likeliest forms by B3LYP-D4 in C-PCM water, in PySCF, 2 runs (30 atoms): 2,166 to 3,285 s each on 16 vCPUs (AMD EPYC, Intel Xeon).", "def2-TZVPD single points in PySCF, in four functionals in SMD water, and in ωB97M-V also in C-PCM and a vacuum, 4 runs (27 to 30 atoms): 1,083 to 1,257 s each on 8 vCPUs (AMD EPYC, Intel Xeon).", "vibrations by B3LYP-D4 in C-PCM water, in PySCF, 3 runs (27 to 30 atoms): 1,059 to 1,205 s each on 32 vCPUs (AMD EPYC).", "relaxation with outer waters by B3LYP-D4 in C-PCM water, in PySCF, 2 runs (63 to 66 atoms): 1,740 to 3,985 s each on 32 vCPUs (AMD EPYC).", "def2-TZVPD single points in PySCF, in three functionals in SMD water, 2 runs (63 to 66 atoms): 1,622 to 1,815 s each on 32 vCPUs (AMD EPYC)."]}